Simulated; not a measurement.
{"material": "LaCu₂ on ZnO(0001)", "family": "contacts to zinc oxide and gallium oxide", "design": {"semiconductor": "ZnO", "face": "(0001)", "contact": "LaCu2"}, "name": "LaCu₂ on ZnO(0001)", "semiconductor": "ZnO", "semiconductor_face": "(0001)", "contact": "LaCu2", "contact_structure": "relaxed from COD 1524225", "contact_space_group": "P6/mmm", "spin": "none, so any magnetic order is left out", "terminating_element": null, "segregated_element": null, "method": "Periodic cells of alternating semiconductor and contact, each with two interfaces and its own orientation of the contact, which takes the strain. The learned potential PET-MAD chose each cell's endings and arrangement. Our DFT code then relaxed all but the semiconductor's middle in r²SCAN (PAW, 480 eV). A barrier joins r²SCAN's Fermi level to the bulk's HSE06 band edges through the electrostatic potential in that middle, with spin–orbit coupling in the valence edge. It is the named face's, and the interface energy is the mean of that face's and the opposite one's. The interface energy is against the bulk semiconductor and the strained contact, whose strain energy is the learned potential's, at the chemical potentials given, which are in the middle of any range that is left free, and against the pure element for any added atoms. That with no reservoir has each cell at the potentials that favour it least, of those that the two crystals allow. A relaxation has settled once its forces are under 0.12 eV/Å and the next step promises under 0.03 eV, or once they are under 0.35 eV/Å and two steps have gained under 0.03 eV.", "check_against_measurements": {"summary": "This method failed its comparison with measurements on such contacts. Against published electron barriers of 28 contacts on ZnO and β-Ga₂O₃, it was 0.57 eV off (root mean square), and 0.28 eV too low on average. The difference between two contacts was 0.75 eV off, which is worse than the 0.25 eV of predicting none, as it makes barriers vary with the metal far more than measured ones do. Compounds and interface energies are unchecked. That comparison came before the search was made to favour stoichiometric faces, and a rerun of most of its cases was still worse than predicting none. The calculated gaps of ZnO and β-Ga₂O₃ are only 2.50 and 4.19 eV, against a measured 3.35 (as quoted in Allen's thesis, University of Canterbury, 2008) and 4.88 (as quoted by Mock et al., Physical Review B 96, 245205, 2017), so hole barriers are probably too low. So these values are this method's, and aren't known to be a real contact's.", "properties": {}}, "notes": ["on this polar face the barrier is rough, as the potential's slope in the semiconductor's middle is followed in a straight line to the face", "every interface is clean and at 0 K; the search lets the outer 3 to 4 Å of each crystal mix, which for a reactive metal can take up most or all of the contact, as that may be only 11 Å thick", "the search is short and can miss the lowest arrangement, and the barriers have no image lowering or band bending", "the k-mesh is shifted to leave out the zone's centre, so states at a band's very edge aren't sampled; a negative barrier means that the Fermi level lies in the band, and its size is rough", "VASP supplied the band edges' small steps from the k-mesh to the true extrema, and the spin–orbit shift", "in choosing the cells, any more or less O than a stoichiometric face has was priced at whichever end of the semiconductor's range of chemical potentials favours it least", "the search could add or remove outer atoms, so the element that meets the contact needn't be the one that usually ends this face"], "caution": "Some of these results are doubtful; see the notes after them.", "electron_barrier_eV": 0.04, "hole_barrier_eV": 2.46, "hse06_band_gap_eV": 2.5, "interface_energy_J_per_m2": -3.65, "interface_energy_with_no_reservoir_J_per_m2": -2.2, "values_are": "means over the cells", "cells_without_a_result": 0, "barrier_standard_error_eV": 0.27, "barrier_standard_error_is": "from the 0.27 eV by which such a contact's cells usually scatter", "chemical_potentials_against_the_elements_eV": {"Zn": -1.64, "O": -1.64, "La": -0.3, "Cu": -0.15}, "cells": [{"contact_face": "(10-11)", "contact_strains_percent": [2.1, -3.6], "area_angstrom2": 45.4, "formula": "Cu17La14O44Zn40", "electron_barrier_eV": 0.04, "hole_barrier_eV": 2.46, "interface_energy_J_per_m2": -3.65, "rough_electron_barrier_at_the_opposite_face_eV": -0.24, "depth_of_the_deepest_atom_whose_bonding_differs_from_the_bulks_angstrom": 5.4, "k_mesh": [6, 4, 1], "largest_force_eV_per_angstrom": 0.093, "relaxation_settled": true, "thickest_mixed_layer_angstrom": 5.0, "contact_atoms": 31, "contact_atoms_over_3.6_angstrom_from_the_semiconductors": 11, "structure_from_the_learned_potential": {"lattice_angstrom": [[0.0, 5.61, 0.0], [-8.097, -2.805, 0.0], [2.151, 3.166, 37.254]], "species": ["Cu", "La", "Cu", "Cu", "La", "Cu", "Cu", "Zn", "O", "La", "O", "La", "La", "O", "O", "Zn", "O", "Zn", "La", "Zn", "Zn", "O", "O", "O", "O", "O", "Zn", "Zn", "Zn", "Zn", "Zn", "O", "O", "O", "O", "O", "Zn", "Zn", "Zn", "Zn", "Zn", "O", "O", "O", "O", "O", "Zn", "Zn", "Zn", "Zn", "Zn", "O", "O", "O", "O", "O", "Zn", "Zn", "Zn", "Zn", "Zn", "O", "O", "O", "O", "O", "Zn", "Zn", "Zn", "Zn", "Zn", "O", "O", "O", "O", "O", "Zn", "Zn", "Zn", "Zn", "Zn", "Zn", "Zn", "Zn", "O", "O", "Zn", "Zn", "O", "O", "La", "La", "O", "O", "La", "O", "La", "O", "O", "Cu", "La", "Cu", "Cu", "Cu", "La", "Cu", "Cu", "Cu", "Cu", "La", "La", "Cu", "Cu", "Cu", "Cu"], "cartesian_positions_angstrom": [[-0.439, 5.23, -17.941], [-3.822, 2.573, -17.624], [-6.67, 3.564, -16.791], [-2.534, -0.314, -16.471], [-7.068, 0.739, -15.902], [-4.611, -1.289, -15.598], [-0.553, 0.406, -14.919], [-2.322, 3.198, -15.116], [-6.397, 0.873, -13.72], [-5.673, 3.019, -13.015], [-2.599, 2.624, -13.245], [-3.194, 0.386, -12.989], [-0.453, 3.324, -12.665], [-4.613, -1.065, -11.707], [-1.856, 4.812, -11.518], [-0.401, 0.512, -11.509], [-4.498, 1.725, -11.393], [-5.69, 0.25, -10.842], [-3.26, 3.46, -10.074], [-7.049, 2.054, -9.962], [-7.835, -0.682, -9.902], [-4.758, -0.985, -8.353], [-1.71, 4.598, -8.245], [-3.252, 1.958, -8.162], [-6.513, 1.888, -8.101], [-8.056, -0.941, -8.01], [-3.23, 0.079, -7.581], [-6.332, -0.034, -7.542], [-0.147, 5.55, -7.51], [-4.91, 2.83, -7.451], [-1.596, 2.811, -7.415], [-6.444, -0.002, -5.573], [-3.243, 0.014, -5.596], [-4.871, 2.815, -5.514], [-0.022, -0.01, -5.546], [-1.612, 2.803, -5.479], [0.034, 1.863, -4.909], [-4.836, -0.921, -4.891], [-6.501, 1.861, -4.904], [-1.646, 4.688, -4.891], [-3.248, 1.863, -4.894], [0.0, 1.87, -2.929], [-4.858, -0.935, -2.929], [-6.478, 1.87, -2.929], [-1.619, 4.675, -2.929], [-3.239, 1.87, -2.929], [-6.478, 0.0, -2.296], [-3.239, 0.0, -2.296], [-4.858, 2.805, -2.296], [0.0, 0.0, -2.296], [-1.619, 2.805, -2.296], [-6.478, 0.0, -0.316], [-3.239, 0.0, -0.316], [-4.858, 2.805, -0.316], [0.0, 0.0, -0.316], [-1.619, 2.805, -0.316], [0.0, 1.87, 0.316], [-4.858, -0.935, 0.316], [-6.478, 1.87, 0.316], [-1.619, 4.675, 0.316], [-3.239, 1.87, 0.316], [0.0, 1.87, 2.296], [-4.858, -0.935, 2.296], [-6.478, 1.87, 2.296], [-1.619, 4.675, 2.296], [-3.239, 1.87, 2.296], [-6.478, 0.0, 2.929], [-3.239, 0.0, 2.929], [-4.858, 2.805, 2.929], [0.0, 0.0, 2.929], [-1.619, 2.805, 2.929], [-6.472, -0.004, 4.906], [-3.235, -0.042, 5.027], [-4.786, 2.807, 4.906], [-0.028, 0.035, 4.9], [-1.688, 2.828, 4.92], [-0.092, 1.936, 5.53], [-4.866, -0.975, 5.675], [-6.425, 1.897, 5.375], [-1.573, 4.652, 5.653], [-3.253, 1.843, 5.69], [-6.966, 3.41, 7.247], [-6.891, 0.626, 7.498], [-2.997, -0.281, 7.971], [-3.004, 1.677, 7.661], [-1.323, 4.428, 7.764], [-1.166, 2.343, 7.974], [-5.215, -0.919, 8.365], [-5.949, 3.635, 9.819], [-1.149, 1.733, 9.876], [-8.155, 2.349, 9.913], [-4.296, 1.948, 9.904], [-6.35, 1.166, 10.904], [-1.222, 4.383, 11.662], [-5.719, -0.826, 11.849], [-3.545, 0.648, 11.651], [-1.521, 2.197, 12.006], [-3.828, 3.368, 12.218], [-7.687, -1.905, 12.698], [-6.746, 1.751, 12.845], [-2.671, 5.043, 13.37], [-4.508, 2.521, 14.016], [-8.184, 0.653, 14.609], [-5.755, 0.577, 14.83], [-7.476, -2.146, 15.032], [-2.304, 2.426, 15.174], [-4.014, 4.388, 15.836], [-6.066, -0.564, 16.948], [-2.207, 0.383, 16.62], [-0.773, 3.35, 17.48], [-4.693, 1.958, 17.347], [-7.212, 3.442, 18.349], [-4.064, 4.748, 18.379], [-7.042, 2.04, 20.376], [-2.797, 2.922, 19.549]]}, "structure_relaxed_in_r2scan": {"lattice_angstrom": [[0.0, 5.61, 0.0], [-8.097, -2.805, 0.0], [2.246, 3.148, 37.356]], "species": ["Cu", "La", "Cu", "Cu", "La", "Cu", "Cu", "Zn", "O", "La", "O", "La", "La", "O", "O", "Zn", "O", "Zn", "La", "Zn", "Zn", "O", "O", "O", "O", "O", "Zn", "Zn", "Zn", "Zn", "Zn", "O", "O", "O", "O", "O", "Zn", "Zn", "Zn", "Zn", "Zn", "O", "O", "O", "O", "O", "Zn", "Zn", "Zn", "Zn", "Zn", "O", "O", "O", "O", "O", "Zn", "Zn", "Zn", "Zn", "Zn", "O", "O", "O", "O", "O", "Zn", "Zn", "Zn", "Zn", "Zn", "O", "O", "O", "O", "O", "Zn", "Zn", "Zn", "Zn", "Zn", "Zn", "Zn", "Zn", "O", "O", "Zn", "Zn", "O", "O", "La", "La", "O", "O", "La", "O", "La", "O", "O", "Cu", "La", "Cu", "Cu", "Cu", "La", "Cu", "Cu", "Cu", "Cu", "La", "La", "Cu", "Cu", "Cu", "Cu"], "cartesian_positions_angstrom": [[-0.442, 5.299, -17.998], [-3.801, 2.631, -17.653], [-6.666, 3.621, -16.829], [-2.464, -0.345, -16.412], [-7.126, 0.796, -15.924], [-4.612, -1.266, -15.635], [-0.501, 0.56, -14.793], [-2.412, 3.116, -15.096], [-6.341, 0.848, -13.79], [-5.542, 2.928, -13.022], [-2.706, 2.631, -13.223], [-3.168, 0.332, -12.966], [-0.444, 3.252, -12.702], [-4.622, -1.095, -11.669], [-1.827, 4.717, -11.522], [-0.39, 0.467, -11.566], [-4.456, 1.664, -11.306], [-5.653, 0.189, -10.699], [-3.229, 3.397, -10.103], [-7.068, 2.007, -9.983], [-7.88, -0.748, -9.926], [-4.77, -0.96, -8.35], [-1.695, 4.603, -8.219], [-3.255, 1.964, -8.123], [-6.527, 1.91, -8.101], [-8.064, -0.928, -8.001], [-3.227, 0.076, -7.6], [-6.347, -0.014, -7.561], [-0.145, 5.573, -7.507], [-4.916, 2.855, -7.463], [-1.599, 2.819, -7.406], [-6.443, 0.006, -5.575], [-3.245, 0.017, -5.594], [-4.874, 2.822, -5.517], [-0.023, -0.003, -5.533], [-1.613, 2.808, -5.463], [0.038, 1.872, -4.912], [-4.838, -0.913, -4.896], [-6.5, 1.867, -4.909], [-1.648, 4.696, -4.894], [-3.252, 1.866, -4.903], [0.0, 1.87, -2.929], [-4.858, -0.935, -2.929], [-6.478, 1.87, -2.929], [-1.619, 4.675, -2.929], [-3.239, 1.87, -2.929], [-6.478, 0.0, -2.296], [-3.239, 0.0, -2.296], [-4.858, 2.805, -2.296], [0.0, 0.0, -2.296], [-1.619, 2.805, -2.296], [-6.478, 0.0, -0.316], [-3.239, 0.0, -0.316], [-4.858, 2.805, -0.316], [0.0, 0.0, -0.316], [-1.619, 2.805, -0.316], [0.0, 1.87, 0.316], [-4.858, -0.935, 0.316], [-6.478, 1.87, 0.316], [-1.619, 4.675, 0.316], [-3.239, 1.87, 0.316], [0.0, 1.87, 2.296], [-4.858, -0.935, 2.296], [-6.478, 1.87, 2.296], [-1.619, 4.675, 2.296], [-3.239, 1.87, 2.296], [-6.478, 0.0, 2.929], [-3.239, 0.0, 2.929], [-4.858, 2.805, 2.929], [0.0, 0.0, 2.929], [-1.619, 2.805, 2.929], [-6.491, 0.023, 4.893], [-3.245, -0.092, 5.005], [-4.767, 2.777, 4.884], [-0.061, 0.003, 4.855], [-1.637, 2.764, 4.915], [-0.035, 1.858, 5.577], [-4.894, -0.999, 5.731], [-6.448, 1.947, 5.394], [-1.571, 4.602, 5.622], [-3.234, 1.798, 5.664], [-6.809, 3.455, 7.348], [-6.793, 0.654, 7.433], [-2.884, -0.388, 8.063], [-2.903, 1.593, 7.635], [-1.25, 4.328, 7.688], [-1.043, 2.273, 7.915], [-5.101, -0.771, 8.334], [-6.147, 3.478, 9.38], [-0.978, 1.852, 9.867], [-8.251, 2.28, 9.894], [-4.267, 1.951, 9.653], [-6.409, 1.282, 10.974], [-1.314, 4.445, 11.729], [-5.797, -0.853, 11.442], [-3.537, 0.804, 11.536], [-1.553, 2.243, 11.969], [-3.994, 3.488, 12.296], [-7.623, -1.839, 12.616], [-6.696, 1.712, 12.88], [-2.868, 5.161, 13.324], [-4.538, 2.592, 14.058], [-8.284, 0.821, 14.632], [-5.866, 0.723, 14.954], [-7.379, -1.955, 14.906], [-2.34, 2.511, 15.23], [-4.017, 4.424, 15.902], [-6.035, -0.533, 17.035], [-2.155, 0.394, 16.595], [-0.726, 3.383, 17.495], [-4.663, 1.994, 17.426], [-7.122, 3.49, 18.485], [-3.953, 4.796, 18.412], [-6.961, 2.001, 20.5], [-2.718, 2.982, 19.645]]}}], "notes_on_the_results": {"notes": ["in cell 1 one or more of the contact's atoms have at least four O neighbours, as in their oxide, which the mixed layer's thickness can miss; the barrier is that of this reacted interface", "in cell 1 the two interfaces together hold much more O than the semiconductor's formula gives, as the search could add and remove atoms; a real contact with less O to draw on could have another barrier", "at electron barriers under 0.37 eV the Fermi level is inside r²SCAN's own conduction band, whose electrons may hold the barrier up", "in its cell the two crystals have mixed, so the interface isn't abrupt: the barrier there is that of the mixed layer found, and not of the contact's own crystal and face, and the interface energy includes the heat of that reaction, as far as this thin cell and short search let it go", "the search could add or remove atoms at the chemical potentials given, as if from a reservoir, and the interface energy includes what that gained; had the two crystals been their only source, with pure elements left over, the same cells would give −2.20 J/m², or less if those elements reacted in turn"]}, "run_times": ["structure search with the learned potential PET-MAD, 3 runs (115 to 165 atoms): 341 to 784 s each on 16 vCPUs (AMD EPYC, Intel Xeon).", "r²SCAN relaxation in our DFT code (115 atoms): 206 s on 16 vCPUs (AMD EPYC).", "r²SCAN single point in our DFT code (115 atoms): 508 s on 16 vCPUs (AMD EPYC)."]}